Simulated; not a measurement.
{"formula": "YB6", "space_group": "Pm-3m", "property": "sound speeds, the Debye temperature, and rough estimates of the thermal conductivity", "method": {"name": "Christoffel's equation for sound, starting from the crystal as relaxed in vdW-DF3-opt2", "program": "VASP 6.6.1", "run_in": "vdW-DF3-opt2", "by_quantity": ["Debye temperature, longitudinal speed of sound, transverse speed of sound: vdW-DF3-opt2, from the elastic constants"], "in_general": "The elastic constants, from strained cells in the ground state's own method, give the speeds and the Debye temperature. Cahill's model gives the conductivity of a glass, and Slack's formula a rough one for the crystal, with no scattering calculated and the anharmonicity guessed from Poisson's ratio. In our test on 51 measured crystals, with r²SCAN's elastic constants, Slack's was typically off by a factor of 2.6, either way. The ground state's own program gives the stresses. Our own scripts fit the elastic constants to them, and apply the published formulas."}, "values": {"longitudinal_sound_speed_of_a_polycrystal_in_km/s": 8.63, "shear_sound_speed_of_a_polycrystal_in_km/s": 4.57, "Debye_mean_of_the_sound_speeds_in_km/s": 4.58, "highest_sound_speed_in_any_direction_in_km/s": 11.14, "lowest_sound_speed_in_any_direction_in_km/s": 2.96, "acoustic_impedance_of_a_polycrystal_in_MRayl": 32.5, "Debye_temperature_from_the_elastic_constants_in_K": 639, "least_lattice_thermal_conductivity_at_300_K_by_Cahill's_model_in_W/(m_K)": 1.54, "lattice_thermal_conductivity_at_300_K_by_Slack's_formula_in_W/(m_K)": null}, "structure": {"cell": {"a": 4.078}, "sites": [["Y", "1a", 0, 0, 0], ["B", "6f", 0.1985, 0.5, 0.5]], "relaxed_in": "vdW-DF3-opt2", "starting_structure": "a calculated one from the Materials Project"}, "notes_on_the_results": {"notes": ["Sound, from the elastic constants by VASP's vdW-DF3-opt2: in a polycrystal 8.63 km/s lengthwise and 4.57 in shear, from a bulk modulus of 175 GPa, a shear modulus of 78.6 GPa and a density of 3.76 g/cm³. Its acoustic impedance is 32.5 MRayl.", "The three waves' speeds in km/s are 11.14, 2.96 and 2.96 along a. Over all directions they range from 2.96 to 11.14.", "Debye temperature: 639 K, from a mean speed of 4.58 km/s, which is over the single crystal's directions and weights the slowest waves most.", "Cahill's model gives 1.54 W/(m K) at 300 K for the conductivity that its lattice would have as a glass, which is roughly the least that it could have.", "In vdW-DF3-opt2 it is a metal, whose electrons carry and scatter heat, so Slack's estimate is left out."]}, "run_times": {"this_calculation": ["The learned potential PET-OMat, finite-difference Hessian to precondition DFT's relaxation, 2 runs (7 atoms): 5 s each on 4 vCPUs (AMD EPYC).", "VASP, vdW-DF3-opt2 relaxation in a fixed cell for the elastic constants, 2 runs (7 atoms, 17×17×17 k-mesh, 3 steps): 5.2 to 9.4 min each on 16 vCPUs.", "Together these used 3.9 vCPU-hours."]}}